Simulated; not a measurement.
{"formula": "IrV3O9", "space_group": "C2/c", "property": "relaxed structure and formation energy", "method": {"name": "r²SCAN+U (U = 1 eV on V)", "program": "dft", "known_error": "On oxides and halides with a U in our tests, it missed measured formation enthalpies by 0.03 eV per atom and volumes by 1% on average. Its competing phases and elements may have used any of our builds. Put on one zero, their energies agreed within 0.13 meV per atom in nine of ten, but about one magnetic run in fifty ended in another state."}, "notes": ["A learned potential took the relaxation's first steps, and DFT finished it. No distortion of lower symmetry was looked for, except any that an order of spins or orbitals brings, so the crystal may be unstable against one.", "The values with spin–orbit coupling rest on a further run, with no atom moved. All the others leave it out.", "The hull is built from a list of measured and predicted phases of these elements, in the same method. Most of those were relaxed by a learned potential and then loosely by DFT, which in a few left the potential's cell as it was.", "The energies of the metals with a U, and of O₂, F₂ and Cl₂, each have a shift that is fitted to measured formation enthalpies.", "A label such as V1 counts that element's sites, in the structure's order.", "The formation energy is relative to fcc Ir, V's fitted energy and O₂'s fitted energy.", "Our list of phases has no other structure of this formula, so none was compared.", "In our tests on oxides, the gap in r²SCAN with a U missed measured ones by 0.5 eV on average, and was about as often too wide as too narrow."], "structure": {"cell": {"a": 14.066, "b": 6.984, "c": 10.05, "beta": 125.99}, "sites": [["Ir", "4c", 0.25, 0.25, 0], ["V", "4e", 0, 0.4751, 0.25], ["V", "8f", 0.1223, 0.1002, 0.1815], ["O", "4a", 0, 0, 0], ["O", "8f", 0.0734, 0.3271, 0.1958], ["O", "8f", 0.1023, 0.3916, 0.9099], ["O", "8f", 0.1619, 0.0391, 0.8421], ["O", "8f", 0.2319, 0.1254, 0.1618]], "relaxed_in": "r²SCAN+U (U = 1 eV on V)", "before_relaxation": {"source": "a calculated one from the Alexandria database", "space_group": "C2/c", "cell": {"a": 14.401, "b": 7.092, "c": 10.28, "beta": 126.2}, "sites": [["Ir", "4c", 0.25, 0.25, 0], ["V", "4e", 0, 0.474, 0.25], ["V", "8f", 0.1222, 0.0994, 0.181], ["O", "4a", 0, 0, 0], ["O", "8f", 0.0711, 0.325, 0.1933], ["O", "8f", 0.105, 0.3932, 0.9088], ["O", "8f", 0.1631, 0.042, 0.8418], ["O", "8f", 0.2291, 0.1279, 0.1566]]}}, "values": {"formation_energy_eV_per_atom": -2.03, "energy_above_hull_meV_per_atom": 17, "band_gap_eV": 0.79, "gap_is_direct": false, "least_direct_gap_eV": 0.86, "density_g_per_cm3": 4.07, "volume_Å3_per_atom": 15.36, "magnetic_order": "none", "formation_energy_with_spin_orbit_eV_per_atom": -2.037, "band_gap_with_spin_orbit_eV": 0.72, "least_direct_gap_with_spin_orbit_eV": 0.76, "dimensions_of_bonding": 3, "is_polar": false, "nearest_neighbours_Å": {"V–O": 1.67, "Ir–O": 1.98}, "neighbours": {"Ir": "6 O (4 at 1.98 and 2 at 1.99 Å) [IrO₆ octahedron]", "V1 and V2": "4 O at 1.67 to 1.77 Å [VO₄ tetrahedron, angles 105 to 112°]", "O1": "2 V at 1.76 Å (180° apart)", "O2": "2 V at 1.76 and 1.77 Å (152° apart)", "O3, O4 and O5": "1 V at 1.67 to 1.68 Å and 1 Ir at 1.98 to 1.99 Å (V–O–Ir 135 to 154°)"}, "shortest_distances_of_other_pairs_Å": {"Ir–V": 3.39, "V–V": 3.42}, "lowest_mixture_of_other_formulas": [{"formula": "V3O7", "space_group": "C2/c", "share_of_atoms": 0.769, "formation_energy_eV_per_atom": -2.347, "structure_is_from": "the Materials Project"}, {"formula": "IrO2", "space_group": "P4_2/mnm", "share_of_atoms": 0.231, "formation_energy_eV_per_atom": -1.048, "structure_is_from": "the Materials Project"}], "energy_above_that_mixture_meV_per_atom": 17}, "notes_on_the_results": {"notes": ["Through its 6 O, Ir shares corners with 6 V. Through its 4 O, each V shares corners with 2 Ir and 2 V (V–O–V 152 to 180°).", "No lower state came from starting with parallel or opposed spins.", "Occupations of the d shells' natural orbitals, out of 1 for each spin, with U = 1 eV on V: V1, 0.36 × 2, 0.32, 0.30, 0.26 in both spins; V2, 0.38, 0.35, 0.32, 0.30, 0.27 in both spins.", "The band gap is indirect, from the zone-boundary point k = (0.5, 0.5, −0.5) to Γ. The least direct gap lies at Γ. Here k is in the reciprocal axes of the conventional cell."]}, "run_times": {"relaxation_and_ground_state": ["The learned potential PET-OMat, first guess at the structure, which DFT may not use (26 atoms): 9 s on 4 vCPUs (Intel Xeon).", "r²SCAN+U single point (26 atoms, 24 k-points, spin-polarised): 7 s on 16 vCPUs (AMD EPYC).", "r²SCAN+U single point, 6 runs (26 atoms): from 11 s (36 k-points, light settings) to 93 s (108 k-points) on 4 vCPUs, summing to 3.6 min.", "r²SCAN+U relaxation (26 atoms, 48 k-points, 6 steps): 28 s on 4 vCPUs (AMD EPYC 9R45).", "r²SCAN+U single point with band energies (26 atoms, 108 k-points, bands at 107 k-points): 67 s on 4 vCPUs (Intel Xeon 6975P-C).", "r²SCAN+U single point with band energies (26 atoms, 108 k-points, bands at 21 k-points): 9 s on 16 vCPUs (AMD EPYC).", "r²SCAN+U+SOC single point with band energies (26 atoms, 36 k-points, bands at 12 k-points): 16 min on 4 vCPUs (Intel Xeon Platinum 8124M).", "Together these used 91 vCPU-minutes."]}}